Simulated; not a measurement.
{"fragment": "Al(CH3)3Cl", "formula": "AlC3H9Cl", "face": "θ-CuAl₂(101)", "about": "Part of a network of reactions for the thermal atomic layer deposition of CuAl2 on itself. The slab was cut from the crystal at rev-vdW-DF2's lattice (a = 6.044, c = 4.870 Å), and is 6.3 Å thick, with its lowest 42% of atoms held and Al and Cu outermost. In rev-vdW-DF2 its surface energy is 20% above that of the lowest face that was tried, (001), at chemical potentials midway between those of the film's equilibria with its two neighbouring solids. In rev-vdW-DF2's tests of this slab with Cl, CO and an adatom, a finer k-mesh than the energies' moved an energy of adsorption by up to 0.03 eV (2.5%), a wider cell (where the site was the same) by 0.01 eV (1.1%), and more held layers by 0.11 eV (10.4%), where the percentages are of those energies' mean size. By rev-vdW-DF2's static energies this ending would take up more Al even at the film's Al-poor limit, so a lone fragment here binds to a face that would probably be partly covered. The film is taken to be this form of the crystal, though it may grow in another, or be amorphous.", "method": "Plane-wave PAW DFT. rev-vdW-DF2 made the structures and vibrations, from starts that learned potentials proposed, and r²SCAN+rVV10, optB88-vdW and RPBE are single points on those structures. optB88-vdW is close kin to rev-vdW-DF2, so their agreement shows little, and RPBE has no dispersion, so it binds large fragments too weakly. A star marks what is adsorbed. Each fragment is alone in its cell on a clean face, where a film that grows is crowded and rough. Energies are electronic, with no zero-point energy unless they say so. The slab is Al48Cu24, with its lowest 30 atoms held, in a cell of 1.41 nm² by 25 Å, with a dipole correction. Its k-mesh is 2×2 shifted for structures and 3×3 shifted for energies, which are extrapolated from a Gaussian smearing of 0.2 eV. Each energy had a search for lower electronic states. rev-vdW-DF2's also tested for a magnet, and the other methods have spin only where it found one. Free molecules and solids were relaxed in rev-vdW-DF2 too, in cells and meshes of their own, and each method has one cutoff for them and the slab. Atoms count as bonded within 1.22 times the sum of their covalent radii plus 0.1 Å, and hollows of different stacking aren't told apart. Wavenumbers are with the slab held still, so by the reduced mass the stretch of a bond to one of its atoms is too low, by up to about half where that atom is much the lighter.", "search": "The learned potential PET-MAD relaxed 112 starts, which were made by docking it at random sites. It then tried 96 changes to the lowest. Another learned potential relaxed 144 more starts. DFT relaxed 5 of the proposed structures.", "known_errors": ["Against 9 binding energies of H, O and small molecules on Ru, Rh and Ir, derived from measurements, the mean absolute error was 0.33 eV (29% of the mean size) in rev-vdW-DF2, 0.49 (43%) in r²SCAN+rVV10, 0.33 (29%) in optB88-vdW and 0.29 (25%) in RPBE. In rev-vdW-DF2, all of them were too strong. RPBE's error is mostly that of NH₃ and two alkanes, which it binds too weakly or not at all. In rev-vdW-DF2, 7 differences between them of over 0.2 eV (0.61 on average) were 25% off, and 100% had the right sign. So rev-vdW-DF2 missed our pass mark (0.2 eV and 25%, with differences under 50% off and 85% right in sign). Trends between faces are barely tested. No measured case had a halogen, a precursor or a large ligand, or was on Mo or a compound.", "In all 26 whole reactions that were checked against tabulated enthalpies (of metal halides, carbonyls and RuO₄), all four methods put the way from the gaseous precursor to the film too far uphill, by a mean 1.6 to 1.9 eV a molecule (47% to 57% of the mean size). Their spread doesn't show this error, and how it's shared among the steps is unknown.", "A random 75 early fragments were searched again, about three times as hard and from another seed. In rev-vdW-DF2 that found a state over 0.1 eV lower (3% of a mean formation energy) in 6 of them, by at most 0.8 eV. The larger ones among them had had about 50 to 65 starts on PET-MAD, where later ones have 112."], "first_starts_that_became_something_else_on_PET-MAD": {"Al(CH3)2Cl* + CH3*": 34, "Al(CH3)2* + CH3* + Cl*": 14, "Al(CH3)3* + Cl*": 7, "Al(CH3)Cl* + 2 CH3*": 4, "others": 1}, "formation_energy_eV": {"reaction": "Al(solid) + 3 CH4(g) + HCl(g) → Al(CH3)3Cl* + 2 H2(g)", "rev-vdW-DF2": -0.1, "r²SCAN+rVV10": -0.14, "optB88-vdW": -0.45, "RPBE": 0.99, "range": "1.44 eV, 343% of their mean size (0.35 eV without RPBE)", "signs": "differ, but only by RPBE's"}, "in_rev-vdW-DF2": {"bonded": "Cl to 1 Al", "bonds_to_the_slab_Å": {"Cl14–Al(s)": [2.27]}, "own_bonds_Å": {"Al1–C2": 1.97, "Al1–C6": 2.02, "Al1–C10": 1.97, "Al1–Cl14": 2.55}, "bader_charge_e": -0.84, "bader_charges_e": {"Al1": 2.27, "C2": -0.7, "C6": -0.68, "C10": -0.71, "Cl14": -0.84}, "work_function_eV": {"clean": 4.6, "with_it": 4.8}, "largest_move_of_a_slab_atom_Å": 0.18, "poses_and_their_eV_above_it_on_the_structures_mesh": [["C to 1 Al; Cl to 1 Al", -0.01], ["Cl to 1 Al", 0.0], ["Cl to 1 Al and 1 Cu", 0.03]], "structure_Å": "Al1 0.00 0.00 3.48; C2 1.11 -0.33 5.06; H3 1.56 0.59 5.46; H4 0.51 -0.77 5.88; H5 1.93 -1.04 4.86; C6 -0.56 -1.60 2.39; H7 0.01 -2.52 2.57; H8 -0.40 -1.27 1.34; H9 -1.64 -1.78 2.56; C10 -1.24 1.53 3.37; H11 -2.06 1.40 4.10; H12 -0.75 2.49 3.61; H13 -1.70 1.64 2.38; Cl14 1.88 0.78 1.95; Al(s) 1.08 1.43 -0.08"}, "run_times": ["a search for a fragment's poses with the learned potential PET-MAD (86 atoms): 982 s on 16 vCPUs (AMD EPYC).", "relaxations with a learned potential, and not DFT (86 atoms): 36 s on one shared H100.", "rev-vdW-DF2 relaxation of a slab, 6 runs (72 to 86 atoms): 53 to 625 s each on 16 vCPUs (AMD EPYC, Intel Xeon).", "rev-vdW-DF2 single point on a slab, with a search for lower electronic states, 4 runs (72 to 86 atoms): 18 to 295 s each on 16 vCPUs (AMD EPYC, Intel Xeon).", "r²SCAN+rVV10 single point on a slab, with a search for lower electronic states, 2 runs (72 to 86 atoms): 119 to 322 s each on 16 vCPUs (AMD EPYC, Intel Xeon).", "optB88-vdW single point on a slab, with a search for lower electronic states, 2 runs (72 to 86 atoms): 32 to 71 s each on 16 vCPUs (AMD EPYC, Intel Xeon).", "RPBE single point on a slab, with a search for lower electronic states, 2 runs (72 to 86 atoms): 27 to 45 s each on 16 vCPUs (AMD EPYC).", "rev-vdW-DF2 force constants of an adsorbate by finite differences in the DFT code, 3 runs (86 atoms): 416 to 816 s each on 16 vCPUs (AMD EPYC, Intel Xeon)."]}